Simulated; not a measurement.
{"formula": "CaPuO2I", "space_group": "P2_1/m", "property": "electric field gradients and quadrupole couplings", "method": {"name": "r²SCAN+U (U = 1 eV on Pu)", "program": "dft", "known_error": "In our tests on 74 crystals, none a known magnet or with a U, 83 quadrupole couplings lay typically 10% from the measured ones, but small ones can be far off, and in four salts with nearly degenerate d orbitals Fe's Mössbauer splittings were mostly 1.6 to 3 times too large."}, "notes": ["The gradients are for atoms at rest. Vzz is the tensor's principal value of largest size. A coupling is the size of eQVzz/h, for the isotope's tabulated quadrupole moment Q (Stone, IAEA, INDC(NDS)-0833, 2021). A site's number counts its element's sites in the structure's order.", "Spin–orbit coupling is left out, which can move the gradients at and beside Pu and I. In our tests it moved some heavy elements' by next to nothing, and Bi's in Bi₂Se₃ by over half.", "The gradients are those of the magnetic state, whose order, uneven filling of the orbitals or slight distortion can give a site a gradient or an asymmetry that the structure's symmetry forbids. Where it makes a site's atoms differ, the largest is given. An NQR line leaves out the hyperfine field of that order, which would split it.", "The remaining notes are on the crystal's structure and ground state.", "With spin–orbit coupling a gap in r²SCAN+U is usually too narrow, so it needn't be nearer the real one than the gap without.", "r²SCAN+U can choose the wrong magnetic order, or give one to a crystal that really has none."], "caution": "The crystal's structure or ground state is in some doubt; see the notes after the results.", "structure": {"cell": {"a": 7.1, "b": 4.243, "c": 7.977, "beta": 104.36}, "sites": [["Ca", "2e", 0.1318, 0.25, 0.4067], ["Pu", "2e", 0.1564, 0.25, 0.9052], ["O", "2e", 0.9736, 0.25, 0.1088], ["O", "2e", 0.9922, 0.25, 0.6352], ["I", "2e", 0.5327, 0.25, 0.263]], "relaxed_in": "r²SCAN+U (U = 1 eV on Pu)", "starting_structure": "a calculated one from the Open Quantum Materials Database"}, "values": {"sites": {"Ca": {"Vzz_1e21_V_per_m2": 4.98, "asymmetry": 0.33, "isotope": "43Ca", "quadrupole_coupling_size_MHz": 4.92, "highest_NQR_line_MHz": 1.04}, "Pu": {"Vzz_1e21_V_per_m2": null}, "O1": {"Vzz_1e21_V_per_m2": 0.53, "asymmetry": 0.74, "isotope": "17O", "quadrupole_coupling_size_MHz": 0.325, "highest_NQR_line_MHz": 0.09}, "O2": {"Vzz_1e21_V_per_m2": 1.51, "asymmetry": 0.26, "isotope": "17O", "quadrupole_coupling_size_MHz": 0.933, "highest_NQR_line_MHz": 0.276}, "I": {"Vzz_1e21_V_per_m2": -6.56, "asymmetry": 0.18, "Vzz_axis": "along b", "isotope": "127I", "quadrupole_coupling_size_MHz": 109, "highest_NQR_line_MHz": 32.5}}}, "ground_state": {"method": "r²SCAN+U", "program": "dft", "energy_above_hull_meV_per_atom": 9, "magnetic_order": "antiferromagnetic"}, "notes_on_the_results": {"notes": ["In 10²¹ V/m², Vzz comes out as +24.9 (asymmetry 0.52) at Pu. That isn't given as a value, since the f shell may be partly filled, and this calculation can't be relied on for which of its orbitals are filled.", "By Löwdin's projections, I's p orbital along the axis of Vzz holds 1.81 electrons, and the two across it 1.76 each on average. These counts move charge from anions to cations, so they compare only between sites with like neighbours, and to about 0.03 electron. In our tests an imbalance of under 0.2 electron followed the gradient poorly.", "The remaining notes are on the crystal's structure and ground state.", "The ground state's moments on plutonium are the spins alone, without the orbital moments that spin–orbit coupling brings. The real moments on plutonium, and their order, may be quite different, or they may vanish.", "An order of the f orbitals shifts atoms by up to 0.03 Å, which is averaged out in the structure that is given.", "The electrons with a U may settle in several states, and this is the lowest that a search found in this cell."]}, "run_times": {"this_property": ["r²SCAN+U single point with electric field gradients (20 atoms, 96 k-points, spin-polarised): 84 s on 16 vCPUs (Intel Xeon).", "r²SCAN+U single point (20 atoms, 96 k-points, spin-polarised): 2.8 min on 16 vCPUs (Intel Xeon).", "Together these used 66 vCPU-minutes."]}}